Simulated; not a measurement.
{"formula": "ThOTe", "space_group": "P4/nmm", "property": "infrared spectrum", "method": {"name": "r²SCAN, from the harmonic vibrations at Γ and the Born charges", "program": "dft", "known_error": "In our tests of r²SCAN on 200 measured infrared and Raman lines of 41 crystals, half of the frequencies were within 1.6% and nine in ten within 7%, soft ones worst, but no intensity was compared with a measurement."}, "notes": ["By symmetry, the optical modes are 2A1g + B1g + 3Eg, seen in Raman spectra alone; and 2A2u + 2Eu, seen in infrared spectra alone.", "Only a few kinds of bond are examined in naming a mode's motion, so it may also stretch others.", "The lines are at their harmonic, transverse frequencies. Stability away from Γ wasn't calculated. Intensities are areas, averaged over directions and for a mole of the formula as it's written. A relative one has the largest as 100, and is null where symmetry forbids the line. Brackets give the direction of the field that is absorbed. Only the main shares of the kinetic energy are given.", "The values leave out spin–orbit coupling.", "The remaining notes are on the crystal's structure and ground state.", "With spin–orbit coupling a gap in r²SCAN is usually too narrow, so it needn't be nearer the real one than the gap without."], "caution": "The crystal's structure or ground state is in some doubt; see the notes after the results.", "values": {"infrared_active_lines": 4, "strongest_line_cm-1": 270, "its_intensity_km_per_mol": 1422, "total_intensity_km_per_mol": 2627, "highest_polar_longitudinal_frequency_cm-1": 549, "lines": [{"frequency_cm-1": 71, "symmetry": "Eg", "relative_intensity": null, "raman_active": true, "kinetic_energy": "Te 58%, Th 42%"}, {"frequency_cm-1": 99, "symmetry": "A1g", "relative_intensity": null, "raman_active": true, "kinetic_energy": "Te 79%, Th 21%"}, {"frequency_cm-1": 99, "symmetry": "Eu (⊥ c)", "relative_intensity": 23, "raman_active": false, "kinetic_energy": "Te 65%, Th 34%"}, {"frequency_cm-1": 110, "symmetry": "Eg", "relative_intensity": null, "raman_active": true, "kinetic_energy": "Th 58%, Te 42%"}, {"frequency_cm-1": 119, "symmetry": "A2u (∥ c)", "relative_intensity": 4, "raman_active": false, "kinetic_energy": "Te 65%, Th 34%"}, {"frequency_cm-1": 167, "symmetry": "A1g", "relative_intensity": null, "raman_active": true, "kinetic_energy": "Th 79%, Te 21%"}, {"frequency_cm-1": 270, "symmetry": "Eu (⊥ c)", "relative_intensity": 100, "raman_active": false, "kinetic_energy": "O 96%", "motion": "stretches Th–O"}, {"frequency_cm-1": 326, "symmetry": "B1g", "relative_intensity": null, "raman_active": true, "kinetic_energy": "O 100%", "motion": "stretches Th–O"}, {"frequency_cm-1": 418, "symmetry": "Eg", "relative_intensity": null, "raman_active": true, "kinetic_energy": "O 100%", "motion": "stretches Th–O"}, {"frequency_cm-1": 463, "symmetry": "A2u (∥ c)", "relative_intensity": 58, "raman_active": false, "kinetic_energy": "O 95%", "motion": "stretches Th–O"}]}, "structure": {"origin_choice": 2, "cell": {"a": 4.041, "c": 8.969}, "sites": [["Th", "2c", 0.25, 0.25, 0.1466], ["O", "2a", 0.75, 0.25, 0], ["Te", "2c", 0.25, 0.25, 0.6724]], "relaxed_in": "r²SCAN", "starting_structure": "a measured one from the Crystallography Open Database"}, "ground_state": {"method": "r²SCAN", "program": "dft", "energy_above_hull_meV_per_atom": 0, "magnetic_order": "none"}, "notes_on_the_results": {"notes": ["The Born charges, as means over directions and each element's atoms, are 5.74 for Th, −3.36 for O and −2.38 for Te. A line's dipole needn't follow from the mean Born charges, since their principal values run from −2.95 to −1.23 for Te.", "The remaining notes are on the crystal's structure and ground state.", "The crystal's relaxation moved far from the starting structure.", "Its volume ends 14% larger and its cell's c ends 19% longer than in the measured structure from which it began, which is beyond the usual error.", "At its size, the gap in r²SCAN is typically 20 to 40% too narrow, by our tests, and can be under half the real one."]}, "run_times": {"this_property": ["r²SCAN DFPT Γ-point phonons, permittivity and Born charges with their ground state (6 atoms, 144 k-points, 486-point k-mesh for the density and further k-points of its own for the field's response): 37 s on 16 vCPUs (AMD EPYC)."]}}